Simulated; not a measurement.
{"material": "amorphous Si₈₄B₁₀Ba₆ oxynitride with 68% N", "nominal_atomic_percent": {"B": 4.15, "Ba": 2.49, "N": 39.79, "O": 18.72, "Si": 34.85}, "how_its_cells_were_made": "The learned potential PET-MAD-S 1.6 cooled 6 melts of about 100 atoms (starting temperature 4000 to 4300 K) at 110 to 120 K/ps, with its pressure corrected to DFT's, to 45% of their starting temperature, and then to 300 K in a few ps. VASP, in r²SCAN+rVV10 without spin, then relaxed each glass's atoms and volume at 0 K. Springs kept the hot anions from pairing. So fast a quench leaves more disorder than a real glass has, and the composition may really crystallise or unmix.", "cell": "Number 1 of 6. One cell's values scatter about the glass's.", "atoms_in_the_cell": {"B": 4, "Ba": 3, "N": 40, "O": 19, "Si": 35}, "structure": {"method": "A learned potential's quench, last relaxed in r²SCAN+rVV10 by our DFT code.", "cubic_cell_side_angstrom": 10.943, "positions_angstrom": {"B": [[5.77, 3.65, 4.5], [0.85, 3.85, 3.59], [1.89, 6.1, 4.46], [1.33, 4.55, 1.85]], "Ba": [[7.64, 7.51, 10.49], [7.68, 4.27, 7.46], [9.84, 1.14, 2.98]], "N": [[8.64, 3.54, 0.81], [2.67, 9.45, 2.17], [4.53, 5.79, 10.43], [0.07, 4.05, 2.29], [5.31, 8.49, 9.41], [1.79, 7.48, 4.06], [2.79, 7.77, 8.62], [1.32, 10.05, 7.5], [8.83, 9.64, 4.33], [5.0, 0.78, 5.3], [2.09, 1.82, 0.6], [8.85, 9.37, 1.63], [1.35, 5.89, 7.04], [2.22, 10.14, 10.15], [3.78, 10.16, 7.27], [10.12, 7.41, 3.54], [2.26, 3.81, 2.77], [3.2, 7.7, 0.31], [4.19, 5.14, 1.85], [8.73, 5.1, 3.27], [7.52, 1.11, 1.6], [7.67, 0.56, 5.82], [4.6, 7.68, 3.28], [7.34, 7.47, 3.35], [3.08, 9.83, 4.79], [6.08, 2.12, 7.61], [10.59, 0.72, 5.61], [0.44, 8.29, 0.57], [9.81, 5.76, 0.49], [4.39, 3.2, 4.33], [6.02, 9.17, 5.32], [5.87, 4.95, 3.91], [1.63, 5.72, 1.15], [9.89, 3.84, 9.13], [2.85, 1.17, 3.29], [0.69, 5.14, 4.51], [9.32, 1.25, 8.09], [2.34, 1.4, 5.89], [7.16, 10.63, 8.95], [0.21, 3.17, 6.9]], "O": [[9.51, 9.82, 9.99], [0.92, 6.13, 9.74], [7.69, 5.21, 9.74], [6.36, 9.73, 0.5], [10.94, 7.93, 8.32], [5.06, 0.5, 9.8], [9.37, 9.87, 7.39], [0.68, 1.51, 9.29], [10.93, 8.49, 5.78], [6.53, 9.99, 3.08], [0.14, 0.02, 0.67], [5.9, 3.38, 0.83], [7.21, 2.18, 9.99], [6.73, 2.93, 5.16], [0.57, 2.68, 4.28], [0.69, 9.99, 3.67], [9.67, 5.47, 5.89], [3.13, 5.57, 4.52], [6.75, 5.77, 1.43]], "Si": [[6.3, 1.6, 6.08], [9.5, 4.62, 1.8], [4.03, 4.68, 3.49], [0.7, 1.98, 5.75], [2.68, 9.49, 8.53], [3.66, 1.73, 4.76], [7.3, 10.43, 1.61], [9.94, 5.84, 4.28], [10.89, 9.1, 7.24], [0.3, 4.86, 6.38], [4.65, 10.09, 5.78], [10.21, 9.56, 0.53], [10.55, 2.5, 8.47], [9.26, 0.53, 6.51], [1.36, 0.71, 10.56], [2.47, 2.26, 2.07], [7.1, 5.78, 3.06], [5.96, 8.41, 3.72], [5.47, 4.94, 0.74], [4.1, 7.42, 9.78], [8.78, 8.43, 3.19], [2.25, 10.54, 3.37], [2.39, 10.69, 6.36], [1.31, 6.86, 8.35], [2.14, 8.97, 0.57], [7.38, 10.16, 4.82], [3.28, 6.08, 0.78], [6.31, 1.26, 9.0], [8.81, 10.72, 8.84], [5.82, 9.98, 9.88], [0.38, 8.44, 4.24], [9.04, 4.52, 10.34], [3.15, 8.34, 3.49], [7.29, 2.48, 0.65], [0.39, 6.54, 0.26]]}}, "density": {"method": "The volume that VASP's r²SCAN+rVV10 gave after the learned potential's quench.", "known_error": "It was 4% from the measured density (root mean square) in 45 oxide glasses and dense films.", "g_per_cm3": 2.92}, "thermal_conductivity": {"method": "Calculated by the harmonic theory of Allen and Feldman, in r²SCAN+rVV10 without spin, by our plane-wave PAW DFT code. That relaxed the cell's atoms again at its volume, to 0.003 eV/Å, and found its force constants by perturbation theory, at 500 eV and Γ. They were interpolated to 4×4×4 wavevectors, with the long-ranged forces of the Born charges. A mode's diffusivity sums its couplings to the others by the heat flux, and we gave that sum's delta function a Gaussian's standard deviation of 1.7 meV, which is four spacings of the lower half of the modes. The modes have Bose–Einstein statistics, and the structure is frozen at every temperature. Anharmonicity, the long free paths of sound waves, any electrons' heat and a film's interfaces are left out.", "known_error": "It usually reads low, and it failed its check on films. For about 55 bulk oxide glasses at room temperature, it gave a median 0.8 of the measured value, and 0.65 to 1.1 for eight in ten. About a quarter of those were measured as diffusivities, which we multiplied by our own heat capacities. For 19 oxide and nitride films the median was 0.8 too, but that range was 0.5 to 1.6, and it predicted the changes between one laboratory's films no better than assuming none. In–Zn and In–Ga–Zn oxides read 0.45 to 0.75, and no oxide of Hf or Zr could be checked. Other temperatures are nearly unchecked, and the cold values can be much lower still, as Si₃N₄'s was at 100 K.", "at_300_k_w_per_m_k": 0.947, "along_x_y_and_z_at_300_k_w_per_m_k": [0.893, 1.01, 0.934], "by_temperature_w_per_m_k": {"100 K": 0.35, "150 K": 0.56, "200 K": 0.724, "250 K": 0.85, "300 K": 0.947, "400 K": 1.08, "500 K": 1.16, "600 K": 1.21}}, "dielectric_response": {"method": "Perturbation theory in r²SCAN+rVV10 by our DFT code, on a shifted 2×2×2 mesh, with the ions' part from the harmonic modes at Γ. One soft mode can dominate that part in a cell.", "known_error": "These weren't themselves checked against measurements. In 356 oxide cells both constants were a median 2% above those of a method in VASP, whose static constant erred by about 25% against measured oxides. That one was 1.6 to 1.8 times too high for five of nine films with much La or Zr, and only 0.4 to 0.6 of the four highest measured constants, those of Nb₂O₅, SrTa₂O₆, LaLuO₃ and a bismuth borate.", "electronic_dielectric_constant": 3.31, "static_dielectric_constant": 7.18, "mean_born_charges_e": {"B": 2.14, "Ba": 2.68, "N": -2.27, "O": -1.97, "Si": 3.18}}, "run_times": ["r²SCAN+rVV10 relaxation, perturbation theory with a field and Allen–Feldman sums in our DFT code (101 atoms): 373 s on 16 vCPUs (AMD EPYC)."]}